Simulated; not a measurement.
{"property": "binding energies and charge levels of a defect pair", "host": "bulk 2H-WSe₂", "formula": "WSe2", "space_group": "P6_3/mmc", "defect": "an interstitial H next to an interstitial H", "symbol": "H_i–H_i", "method": "The defects' values and the gaps are calculated by DFT, and not measured. The main ones are the hybrid HSE06's, with r²SCAN's beside them where those were obtained. The program is the DFT code, a plane-wave PAW code, at 420 eV, with one mean-value k-point in each supercell. In every functional the cell is held at the measured lattice, and the host's sites and the distances between them are r²SCAN's. At each charge r²SCAN relaxed many starts in the small cell (sites, bonds made or broken, spins and random moves), and the best of those in the main cell. HSE06 then relaxed the best few at the charges that might be stable, with further starts where a carrier might settle on one atom. Charged cells have Kumagai and Oba's correction (Phys. Rev. B 89, 195205), by our own code, with the static permittivity. Band edges are the perfect crystal's in the same functional, a hybrid's from a coarse mesh plus r²SCAN's change to a fine one, and they aren't shifted to the measured gap. As a check of the size, r²SCAN's lowest structures were relaxed again in the large cell. There is no spin–orbit coupling, dispersion term or vibrational energy. Each run's spin is collinear and fixed. Open shells with no net spin were tried only on dangling bonds in a covalent crystal, or where some moments had turned over by themselves. Holes on separate anions were mostly tried only with parallel spins, so their net spin is undecided.", "known_error": "Against 60 measured levels of pairs, most of them in Si and none a deep one in an oxide, this method's HSE06 missed by 0.09 eV on average and by at most 0.42, so close levels or spins may be in the wrong order, and 14 of the 60 came out metastable or at or beyond a band's edge. Against 18 measured binding energies HSE06 missed by 0.21 eV on average and by at most 0.74, nearly always binding too strongly. Other functionals' values weren't checked against measurements. Levels in wide-gap oxides and nitrides are probably less sure, since they move with the share of exact exchange. The large cell moved about 95% of r²SCAN's levels and bindings by 0.09 eV or less, though it tends to move a layered host's further. Searching 61 defects again, with three times the random moves, found a lower state in HSE06 for 5 of them, by 0.2 to 0.5 eV, and at 7 of 183 stable charges.", "definitions": "The two parts are nearest neighbours of their kinds of site, and an interstitial lies beside its partner or on an atom beside it. A binding energy is the separate parts' energy less the pair's, so it's positive where they attract. At a fixed charge the parts share it in the cheapest way that their counted states allow, which may leave a hole (h⁺) or an electron (e⁻) to the crystal. At a given Fermi level each has its own stable charge, and electrons come and go at that level. A neutral defect is the lowest of its neutral state and its charged ones with their carriers given to the crystal, at the band's edge or self-trapped. Each charge has the lowest sites, shape and spin that were found for it, so a level may join states on unlike sites. Levels are thermodynamic. Stable charges, structures and unlabelled values are HSE06's. A level at or just beyond an edge is of a localised state, and may lie inside the real gap, above all where HSE06's is too narrow. Another functional's values are for the same charges, from its own valence band, and may lie outside its own gap. They're left out where no such state was obtained in it, or its lowest isn't counted. A state isn't counted if a carrier has over 30% of its weight spread on the far half of the atoms, so shallow, hydrogen-like levels are missing, and such a donor or acceptor shows as charged across the gap. Nor is one in which the host breaks down at an extreme charge, by joining its anions with more holes than the parts bring or by further atoms leaving their sites, though most that have a milder charge's shape do count, as do most pairs with v_O at +2. Such states weren't searched in full. A state's energy is its cell's less the perfect cell's, with its electrons exchanged at the valence band's top and no reservoir for its atoms. Its nearest atoms are in Å from its middle. An atom's moment is the spin in its share of the cell, which can be a neighbour's dangling bond's. A small v is a vacancy.", "notes_with_values_in_HSE06_unless_they_name_another_method": [], "band_gap_eV": {"HSE06": 1.45, "r2SCAN": 1.1}, "binding_energies": {"at_fixed_charge": [{"reaction": "H_i(+1) + H_i(+1) → H_i–H_i(+2)", "binding_eV": {"HSE06": -0.35, "r2SCAN": -0.34, "r2SCAN_in_the_large_cell": -0.26}}, {"reaction": "H_i(0) + H_i(0) → H_i–H_i(0)", "binding_eV": {"HSE06": 1.86, "r2SCAN": 1.77, "r2SCAN_in_the_large_cell": 1.79}}], "by_fermi_level_in_HSE06": [{"fermi_level": "the valence band's top", "reaction": "H_i(+1) + H_i(+1) → H_i–H_i(+2)", "binding_eV": {"HSE06": -0.35}}, {"fermi_level": "mid-gap", "reaction": "H_i(+1) + H_i(+1) + 2 e⁻ → H_i–H_i(0)", "binding_eV": {"HSE06": 0.96}}, {"fermi_level": "the conduction band's bottom", "reaction": "H_i(0) + H_i(0) → H_i–H_i(0)", "binding_eV": {"HSE06": 1.86}}], "between_neutral_defects_in_HSE06": {"binding_eV": {"HSE06": 1.86}, "with_their_carriers_in_the_crystal": []}}, "stable_charges_in_HSE06": [2, 0], "charge_transition_levels": [{"transition": "(+2/0)", "above_valence_band_eV": {"HSE06": 0.07, "r2SCAN": -0.07, "r2SCAN_in_the_large_cell": -0.01}, "below_conduction_band_in_HSE06_eV": 1.38}], "levels_of_metastable_charges_between": [{"transition": "(+2/+1)", "above_valence_band_eV": {"HSE06": 0.85, "r2SCAN": 0.6}, "below_conduction_band_in_HSE06_eV": 0.6}], "parts_alone": {"H_i": {"stable_charges_in_HSE06": [1, 0], "charge_transition_levels": [{"transition": "(+1/0)", "above_valence_band_eV": {"HSE06": 1.18, "r2SCAN": 0.99, "r2SCAN_in_the_large_cell": 1.02}, "below_conduction_band_in_HSE06_eV": 0.27}]}}, "states": [{"method": "HSE06", "charge": 2, "stable_for_fermi_levels_eV": [0.0, 0.07], "net_spin_μB": 0, "structure": "One H lies between the sites, with 3 W at 1.90 to 1.91 Å. One H lies between the sites, with 3 W at 1.91 to 1.92 Å. Those two atoms are 5.69 Å apart.", "energy_eV": {"HSE06": -30.785}, "of_which_Kumagai_Oba_correction_eV": 0.558, "nearest_atoms": ["H 0.00 -2.84 0.00", "H 0.00 2.84 0.00", "W 0.00 -0.94 0.00", "W 1.65 1.89 0.00", "W 1.66 -3.80 0.00", "W -1.66 1.89 0.00", "W -1.66 -3.80 0.00", "W 0.00 4.76 0.00", "Se 0.00 -4.76 1.68", "Se 0.00 0.93 -1.68", "Se 1.67 3.81 -1.67", "Se 0.00 -4.76 -1.67", "Se -1.67 3.81 -1.67", "Se -1.67 -1.88 1.68", "Se 0.00 0.93 1.68", "Se 1.67 -1.88 1.68", "Se 1.67 3.81 1.67", "Se -1.67 -1.88 -1.67", "Se 1.67 -1.88 -1.68", "Se -1.67 3.81 1.67"], "next_state_found": {"method": "HSE06", "higher_by_eV": {"HSE06": 0.13}, "net_spin_μB": 0, "structure": "One H lies between the sites, with 3 W at 1.91 to 1.92 Å. One H lies between the sites, with 3 W at 1.91 to 1.92 Å. Those two atoms are 3.29 Å apart."}}, {"method": "HSE06", "charge": 1, "stable_for_fermi_levels_eV": null, "net_spin_μB": 1, "structure": "One H lies between the sites, with 2 W at 1.84 to 1.86 Å. One H lies between the sites, with 3 W at 1.90 to 1.92 Å. Those two atoms are 5.61 Å apart. Its largest moments, in μB, are 0.64 on W.", "energy_eV": {"HSE06": -29.933}, "of_which_Kumagai_Oba_correction_eV": 0.15}, {"method": "HSE06", "charge": 0, "stable_for_fermi_levels_eV": [0.07, 1.45], "net_spin_μB": 0, "structure": "One H lies between the sites, with 1 H at 0.75 Å and 5 Se at 2.26 to 2.69 Å. One H lies between the sites, with 1 H at 0.75 Å and 5 Se at 2.26 to 2.69 Å. Those two atoms are 0.75 Å apart.", "energy_eV": {"HSE06": -30.642}, "of_which_Kumagai_Oba_correction_eV": 0, "nearest_atoms": ["H -0.33 0.18 0.02", "H 0.33 -0.18 -0.02", "Se 1.68 -0.97 -1.64", "Se -1.68 0.97 1.64", "Se -1.67 -0.97 -1.64", "Se 1.67 0.97 1.64", "Se 0.00 1.94 -1.64", "Se 0.00 -1.94 1.64"]}], "search": {"charges_tried": [-2, -1, 0, 1, 2, 3, 4], "r2SCAN_relaxations_in_the_small_cell": 302, "r2SCAN_relaxations_in_the_main_cell": 27, "HSE06_relaxations": 4}, "host_crystal": {"lattice": "measured (Schutte et al., Journal of Solid State Chemistry, 1987, doi:10.1016/0022-4596(87)90057-0), with the atoms relaxed in r²SCAN", "primitive_cell_Å": ["3.2820 0.0000 0.0000", "-1.6410 2.8423 0.0000", "0.0000 0.0000 12.9600"], "atoms_Å": ["W 0.0000 1.8949 3.2400", "W 1.6410 0.9474 9.7200", "Se 0.0000 1.8949 8.0526", "Se 1.6410 0.9474 4.9074", "Se 1.6410 0.9474 1.5726", "Se 0.0000 1.8949 11.3874"], "static_permittivity_in_r2SCAN_xx_yy_zz": [14.7, 14.7, 6.8], "supercells": {"small": {"atoms": 72, "nearest_image_Å": 11.4}, "main": {"atoms": 120, "nearest_image_Å": 13.1, "matrix": [[0, -4, 0], [1, 0, 1], [-5, -3, 0]], "k_point": [0.23, 0.27, 0.25]}, "large": {"atoms": 240, "nearest_image_Å": 18.3}}}, "run_times": ["search of many r²SCAN relaxations, four at a time, in the small cell, 9 runs (73 to 74 atoms): 872 to 3,464 s each on 16 vCPUs (AMD EPYC, Intel Xeon).", "r²SCAN relaxation, in the main cell, 28 runs: 88 to 696 s each on 8 vCPUs (AMD EPYC, Intel Xeon).", "HSE06 band edges, in the primitive cell (6 atoms): 15 s on 32 vCPUs (AMD EPYC).", "r²SCAN band edges, in the primitive cell, 2 runs (6 atoms): 6 to 10 s each on 32 vCPUs (AMD EPYC).", "HSE06 relaxation, in the main cell, 5 runs: 8 to 27 s each on one H100.", "r²SCAN relaxation, in the large cell, 3 runs: 6 to 8 s each on one H100."]}